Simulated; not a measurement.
{"property": "formation energy and charge levels of a defect in a 2D semiconductor or insulator", "host": "monolayer MoTe₂ (2H)", "formula": "MoTe2", "defect": "Hg on a site of Mo", "symbol": "Hg_Mo", "series": ["Atoms on a site of Mo, in monolayer MoTe₂, with what is put in changing", "Monolayers with Hg on the site of a cation, with the host changing"], "method": "Plane-wave PAW DFT in our DFT code, on a free-standing monolayer that repeats only in its plane, with no symmetry and no vibrations. r²SCAN+rVV10 made 122 rough relaxations in a cell of 36 sites at one k-point, from different sites, remade bonds, random moves and net spins, and from the lowest neutral shapes among 120 relaxations in a learned potential. The search had no starts from the learned potential PET-MAD. In 3,051 other cases its starts gave a neutral form over 0.1 eV (4% of a typical gap) below the other first starts' in 1.0%, and such a form of another defect in 2.4%. That test covered only neutral states. r²SCAN+rVV10 relaxed the lowest few at each charge in the main cell of 108 sites at Γ, and HSE06, which has no dispersion here, relaxed the lowest few of those, and each charge's shape at the next. r²SCAN+rVV10 also tried HSE06's lowest. rev-vdW-DF2 relaxed only r²SCAN+rVV10's lowest, or failing that HSE06's. Each of these three functionals has its own lattice, which is held. Forces were brought under 0.025 eV/Å. The charges from −2 to +2 were tried. The screened hybrid is a single point on HSE06's structure. It is r²SCAN with a share of exact exchange that follows the sheet's calculated screening, from 5% at short range to 100% at long range. Spin–orbit coupling is only in the values that name it, which are single points with any moment along the normal. Each listed charge's lowest state in the main cell was tested by our DFT code's search for lower electronic states. A charged cell is corrected to a lone defect by our own form of the dielectric-slab correction (after Komsa and others, Phys. Rev. X 4, 031044), with r²SCAN+rVV10's static polarisabilities and the far atoms' potentials.", "lab_check_and_known_error": "This kind missed its lab check for levels, sites and ionisation energies, and passed it for the type of doping. The levels were measured by tunnelling in Mo and W dichalcogenides on substrates, while these sheets are free, and are themselves uncertain by 0.1 to 0.35 eV. With spin–orbit shifts added, HSE06's one-electron levels missed 21 measured depths by 0.30 eV on average (14% of the gap, against a mark of 10%), mostly by being shallower, and ordered 87% of clearly different pairs rightly. Its charge transition levels missed 12 by 0.29 eV (15%), the screened hybrid's by 0.27 (14%), and both ordered only 55% rightly. HSE06 had the measured type of doping in 24 of 26 cases, and the site, shape or spin in 10 of 14, some of them measured on thicker crystals, and two hosts' ionisation energies missed by 3% on average. Before doubtful measurements were set aside those were 25 of 29, 10 of 15 and, for three hosts, 6%. No formation energy was checked against a measurement. In r²SCAN+rVV10, and mostly in Mo and W dichalcogenides, a cell about twice as large moved formation energies and levels by 0.02 eV on average (under 1% of the mean energy or gap), though a shallow carrier's can move by 0.2. In that functional VASP repeated 49 formation energies to 0.02 eV on average (0.7% of their mean size), and 99 levels to under 0.01 eV (0.3% of the gap). In 59 cases from across this kind, a search with three times the starts found an HSE06 state that was over 0.1 eV lower (4% of a typical gap) at 10 of 195 charges, by up to 0.85 eV, though at none in a Mo or W dichalcogenide.", "definitions": "A defect counts as named while its guests stay near their sites and no other atom leaves its own by most of a bond. Other defects of the same atoms, such as swaps, weren't searched in full. Charge transition levels are thermodynamic, between the lowest shapes and spins found at each charge, and include the weakly screened energy of charging a sheet in vacuum. Of the band gaps, only the screened hybrid's and G₀W₀'s have that energy too, so a level just beyond another method's edge (a negative depth) can be inside a free sheet's gap. The screened hybrid's depths can be a few tenths of an eV too large, as its gap is mostly wider than G₀W₀'s and lacks spin–orbit coupling. A substrate or a dielectric would narrow the gap, and make donors and acceptors shallower. A carrier spreads over the cell if its mean weight on the outer half of the atoms is over 60% of that on all. A charge that is only such a carrier isn't counted, and a method that doesn't hold a charge has no value for its levels. A defect that is positive at mid-gap acts as a donor, and one that is negative as an acceptor, while a neutral one may still be a deep trap. There two charges are given where a level lies within 0.1 eV, and a neutral defect's spread carrier counts as given up. The screening length is 2π times the in-plane polarisability. One-electron levels are Kohn–Sham eigenvalues above that method's valence band, aligned by the far atoms with no charge correction. They're among the ten bands on either side of the last filled one, less those that spread over the cell. Without spin or spin–orbit coupling each holds two electrons. HSE06's solid reservoirs have r²SCAN+rVV10's cells, which are scaled to its own minimum unless they hold layers, chains or molecules, or are mercury. In a limit that is rich in one of the host's elements, the monolayer sets the other's, and no further compound is considered. A method in which the monolayer is unstable against its elements has no such limits. Heights count from the bent sheet, and nearest atoms are in Å from the defect's middle, with z along the normal. Moments are Hirshfeld's. A small v is a vacancy.", "notes": ["Hg_Mo(0) has another spin within 0.05 eV in HSE06, so its spin is undecided.", "Hg_Mo(0) has opposed moments in HSE06, which favours them, so it may be a broken-symmetry stand-in for the true spin state. Its largest moment is 0.8 μB there, and 0.5 in r²SCAN+rVV10.", "Hg_Mo(-1) has another spin within 0.05 eV in HSE06, so its spin is undecided.", "Hg_Mo(-1) has opposed moments in HSE06, which favours them, so it may be a broken-symmetry stand-in for the true spin state. Its largest moment is 0.8 μB there, and 0.7 in r²SCAN+rVV10.", "Hg_Mo(-2) is counted, in r²SCAN+rVV10 and the runs that start from it, with another shape. There: One Hg lies 0.36 Å along the normal and 0.54 Å sideways from a site of Mo, with 5 Te at 2.83 (×2), 2.85 (×2) and 2.89 Å and 2 Mo at 3.20 Å. From it, that site's other neighbours are 1 Te at 3.65 Å.", "Hg_Mo(-2) has opposed moments in HSE06, which favours them, so it may be a broken-symmetry stand-in for the true spin state. Its largest moment is 0.8 μB there, and 0.7 in r²SCAN+rVV10.", "Hg_Mo(-2) ended with other moments in rev-vdW-DF2 than it started with.", "In r²SCAN+rVV10 the level to the charge +2 lies well inside the valence band, and isn't listed.", "In the screened hybrid the charge -2 is stable over less than 0.15 eV, which is within the method's error."], "host_values": {"lattice_constants_Å": {"HSE06": [3.512], "r²SCAN+rVV10": [3.54], "rev-vdW-DF2": [3.538]}, "bonds_in_HSE06_Å": {"Mo–Te": [2.7]}, "band_gap_eV": {"HSE06": 1.57, "screened hybrid": 1.9, "r²SCAN+rVV10": 1.17, "rev-vdW-DF2": 1.11, "r²SCAN+rVV10 with spin–orbit coupling": 1.04, "G₀W₀ from r²SCAN, on HSE06's structure": 1.67}, "valence_band_from_the_vacuum_eV": {"HSE06": -5.22, "screened hybrid": -5.4, "r²SCAN+rVV10": -5.08, "rev-vdW-DF2": -5.08, "r²SCAN+rVV10 with spin–orbit coupling": -4.95}, "static_screening_length_in_r²SCAN+rVV10_Å": 67.6, "carriers_trapped_by_the_perfect_sheet": {"about": "In the same cells and methods, the sheet with no defect was searched for a pair of holes or of electrons that traps itself, from joined atoms and broken bonds, and in HSE06 for a single carrier, from a few distortions. A positive depth means that they are lower trapped than in the band, and a negative one that the state is metastable. No barrier to trapping was calculated, and none of this was checked against a measurement.", "states": [{"carriers": "an electron", "structure_in_HSE06": "No bond is made or broken. The largest moment is 0.78 μB, on Mo.", "transition": "(0/-1)", "below_the_conduction_band_eV": {"HSE06": -0.06, "screened hybrid": 0.02}}, {"carriers": "two electrons", "structure_in_HSE06": "No bond is made or broken. The largest moment is 0.80 μB, on Mo.", "transition": "(0/-2)", "below_the_conduction_band_eV": {"HSE06": -0.33, "screened hybrid": -0.24}}]}, "formation_energy_eV_per_formula_unit": {"HSE06": -1.0, "r²SCAN+rVV10": -0.66, "rev-vdW-DF2": -0.53}}, "formation_energy_when_neutral_eV": {"from solid Hg (R-3m) and bcc Mo": {"HSE06": 4.43, "r²SCAN+rVV10": 4.23, "rev-vdW-DF2": 4.27}, "on the two limits": "They are lower bounds, since a guest's own compounds with the host's elements may form first, which can raise them by several eV.", "Mo-rich, with Hg from solid Hg (R-3m)": {"HSE06": 4.43, "r²SCAN+rVV10": 4.23, "rev-vdW-DF2": 4.27}, "Te-rich, with Hg from solid Hg (R-3m)": {"HSE06": 3.43, "r²SCAN+rVV10": 3.56, "rev-vdW-DF2": 3.74}}, "charge_with_the_Fermi_level_at_mid_gap": {"HSE06": "0", "screened hybrid": "0", "r²SCAN+rVV10": "0", "rev-vdW-DF2": "0"}, "charges_stable_within_the_gap": {"HSE06": [1, 0, -1], "screened hybrid": [1, 0, -1, -2]}, "charge_transition_levels": [{"transition": "(+1/0)", "from_the_vacuum_eV": {"HSE06": -4.85, "screened hybrid": -4.78, "r²SCAN+rVV10": -4.83, "rev-vdW-DF2": -4.94, "r²SCAN+rVV10 with spin–orbit coupling": -4.81}, "above_the_valence_band_eV": {"HSE06": 0.36, "screened hybrid": 0.62, "r²SCAN+rVV10": 0.24, "rev-vdW-DF2": 0.14, "r²SCAN+rVV10 with spin–orbit coupling": 0.14}, "below_the_conduction_band_eV": {"HSE06": 1.21, "screened hybrid": 1.29, "r²SCAN+rVV10": 0.93, "rev-vdW-DF2": 0.97, "r²SCAN+rVV10 with spin–orbit coupling": 0.9}}, {"transition": "(0/-1)", "from_the_vacuum_eV": {"HSE06": -4.32, "screened hybrid": -4.26, "r²SCAN+rVV10": -4.29, "rev-vdW-DF2": -4.3, "r²SCAN+rVV10 with spin–orbit coupling": -4.27}, "above_the_valence_band_eV": {"HSE06": 0.89, "screened hybrid": 1.14, "r²SCAN+rVV10": 0.78, "rev-vdW-DF2": 0.78, "r²SCAN+rVV10 with spin–orbit coupling": 0.68}, "below_the_conduction_band_eV": {"HSE06": 0.68, "screened hybrid": 0.77, "r²SCAN+rVV10": 0.39, "rev-vdW-DF2": 0.33, "r²SCAN+rVV10 with spin–orbit coupling": 0.36}}, {"transition": "(-1/-2)", "from_the_vacuum_eV": {"HSE06": -3.63, "screened hybrid": -3.63, "r²SCAN+rVV10": -3.69, "rev-vdW-DF2": -3.78, "r²SCAN+rVV10 with spin–orbit coupling": -3.69}, "above_the_valence_band_eV": {"HSE06": 1.58, "screened hybrid": 1.77, "r²SCAN+rVV10": 1.38, "rev-vdW-DF2": 1.3, "r²SCAN+rVV10 with spin–orbit coupling": 1.26}, "below_the_conduction_band_eV": {"HSE06": -0.01, "screened hybrid": 0.13, "r²SCAN+rVV10": -0.21, "rev-vdW-DF2": -0.19, "r²SCAN+rVV10 with spin–orbit coupling": -0.22}, "notes_on_the_results": {"caution": ["In HSE06 and the screened hybrid the perfect sheet's own level for trapped electrons is deeper than this one or within 0.2 eV of it, so in this step the defect holds them little better, if at all. At the charge -2, r²SCAN+rVV10 has another shape or spin than HSE06, and rev-vdW-DF2 starts from that."]}}], "agreement_of_the_methods": "HSE06, r²SCAN+rVV10 and rev-vdW-DF2 agree on the sign of the formation energy from the elements, and span 0.20 eV, or 5% of the largest. HSE06, screened hybrid, r²SCAN+rVV10 and rev-vdW-DF2 agree on its charge at mid-gap. From the vacuum, the 4 functionals' (+1/0) levels span 0.16 eV, or 10% of HSE06's gap. From the vacuum, the 4 functionals' (0/-1) levels span 0.06 eV, or 4% of HSE06's gap. From the vacuum, the 4 functionals' (-1/-2) levels span 0.15 eV, or 10% of HSE06's gap.", "states": [{"charge": 1, "method": "HSE06", "net_spin_μB": 5, "structure": "One Hg lies on a site of Mo, with 6 Te at 2.88 Å.", "largest_moments_μB": ["Mo 0.51", "Mo 0.51", "Mo 0.51", "Mo 0.50", "Mo 0.50", "Mo 0.50", "Te 0.27"], "Bader_charges_e": ["Hg +0.05"], "one_electron_levels_in_the_gap_eV": {"HSE06": ["1.01: up, empty, 73% on Mo, 27% on Te", "1.42 (×2): up, empty, 60% on Mo, 40% on Te", "1.56: up, empty, 62% on Mo, 34% on Te", "0.83 (×2): down, empty, 78% on Te, 15% on Mo, 6% on Hg", "1.06: down, empty, 75% on Mo, 21% on Te", "1.10 (×2): down, empty, 67% on Mo, 31% on Te"], "r²SCAN+rVV10 with spin–orbit coupling": ["0.40: empty", "0.45: empty", "0.51: empty", "0.56: empty", "0.61 (×2): empty", "1.01 (×2): empty"]}, "charge_correction_eV": 0.65, "nearest_atoms": ["Hg 0.00 0.00 0.00", "Te 0.00 2.26 1.78", "Te 1.96 -1.12 -1.78", "Te -1.96 -1.12 -1.78", "Te 1.95 -1.12 1.78", "Te -1.96 -1.12 1.78", "Te 0.00 2.27 -1.78", "Mo 1.88 -3.19 0.00", "Mo -1.88 -3.19 0.00", "Mo 3.71 -0.03 0.00", "Mo -1.83 3.24 0.00", "Mo 1.83 3.23 0.00", "Mo -3.71 -0.03 0.00"], "next_states_found": [{"higher_by_eV": {"HSE06": 0.06}, "net_spin_μB": 3, "structure": "One Hg lies 0.05 Å sideways from a site of Mo, with 6 Te at 2.86 (×2) and 2.88 (×4) Å. Its moments are opposed (a broken-symmetry state), so this isn't a true gap between multiplets."}, {"higher_by_eV": {"HSE06": 0.08}, "net_spin_μB": 1, "structure": "One Hg lies on a site of Mo, with 6 Te at 2.88 Å. Its moments are opposed (a broken-symmetry state), so this isn't a true gap between multiplets."}]}, {"charge": 0, "method": "HSE06", "net_spin_μB": 4, "structure": "One Hg lies 0.09 Å sideways from a site of Mo, with 6 Te at 2.85 (×4) and 2.91 (×2) Å.", "largest_moments_μB": ["Mo -0.78", "Mo 0.72", "Mo 0.62", "Mo 0.60", "Mo 0.58", "Mo 0.32", "Te 0.28"], "Bader_charges_e": ["Hg +0.06"], "one_electron_levels_in_the_gap_eV": {"HSE06": ["0.08 (×2): up, filled, 77% on Te, 17% on Mo, 6% on Hg", "0.20: up, filled, 67% on Mo, 32% on Te", "1.11: up, empty, 67% on Mo, 32% on Te", "1.40: up, empty, 61% on Mo, 38% on Te", "0.22: down, filled, 65% on Mo, 33% on Te", "0.86: down, empty, 78% on Te, 16% on Mo, 6% on Hg", "0.92: down, empty, 79% on Te, 15% on Mo, 6% on Hg", "1.05: down, empty, 72% on Mo, 25% on Te", "1.24: down, empty, 67% on Mo, 32% on Te"], "r²SCAN+rVV10 with spin–orbit coupling": ["0.07 (×2): filled", "0.22: filled", "0.37: filled", "0.47: empty", "0.60: empty", "0.67 (×3): empty"]}, "nearest_atoms": ["Hg 0.00 0.00 0.00", "Te -1.99 -1.19 1.75", "Te -1.99 -1.19 -1.75", "Te -0.08 2.22 -1.78", "Te -0.08 2.22 1.78", "Te 1.89 -1.22 -1.78", "Te 1.89 -1.22 1.77", "Mo 1.75 3.17 0.00", "Mo 3.63 -0.12 0.00", "Mo -1.87 3.22 0.00", "Mo -3.78 -0.13 0.00", "Mo -1.98 -3.28 0.00", "Mo 1.88 -3.29 0.00"], "next_states_found": [{"higher_by_eV": {"HSE06": 0.03}, "net_spin_μB": 6, "structure": "One Hg lies on a site of Mo, with 6 Te at 2.88 Å."}, {"higher_by_eV": {"HSE06": 0.06}, "net_spin_μB": 2, "structure": "One Hg lies 0.16 Å sideways from a site of Mo, with 6 Te at 2.90 (×4) and 2.92 (×2) Å."}]}, {"charge": -1, "method": "HSE06", "net_spin_μB": 1, "structure": "One Hg lies 0.43 Å sideways from a site of Mo, with 6 Te at 2.86 (×4) and 3.02 (×2) Å and 2 Mo at 3.26 and 3.29 Å.", "largest_moments_μB": ["Mo 0.82", "Mo 0.80", "Mo -0.77", "Mo 0.71", "Mo 0.58", "Te -0.38", "Te -0.38"], "Bader_charges_e": ["Hg +0.09"], "one_electron_levels_in_the_gap_eV": {"HSE06": ["0.08: up, filled, 70% on Mo, 29% on Te", "0.18: up, filled, 67% on Mo, 32% on Te", "0.50: up, filled, 76% on Te, 17% on Mo, 6% on Hg", "1.05: up, empty, 83% on Te, 13% on Mo", "1.26: up, empty, 58% on Mo, 40% on Te", "1.53: up, empty, 61% on Mo, 37% on Te", "0.15: down, filled, 80% on Te, 15% on Mo", "0.22: down, filled, 66% on Mo, 32% on Te", "0.43: down, filled, 76% on Te, 18% on Mo, 6% on Hg", "1.13: down, empty, 64% on Mo, 31% on Te", "1.38: down, empty, 68% on Mo, 30% on Te"], "r²SCAN+rVV10 with spin–orbit coupling": ["0.08: filled", "0.11: filled", "0.21 (×2): filled", "0.32: filled", "0.36: filled", "0.57: empty", "0.67: empty", "0.83 (×2): empty"]}, "charge_correction_eV": 0.65, "nearest_atoms": ["Hg 0.00 0.00 -0.01", "Te 2.17 -1.28 -1.68", "Te 2.17 -1.28 1.68", "Te 0.45 2.12 -1.88", "Te 0.45 2.12 1.87", "Te -1.61 -1.48 -1.86", "Te -1.61 -1.48 1.85", "Mo -1.36 2.96 0.00", "Mo -3.27 -0.32 0.00", "Mo 4.07 -0.27 0.00", "Mo 2.32 -3.42 0.00", "Mo 2.20 3.09 0.00", "Mo -1.64 -3.48 0.00", "Te -3.09 1.77 -1.75", "Te -3.09 1.77 1.74"], "next_states_found": [{"higher_by_eV": {"HSE06": 0.01}, "net_spin_μB": 3, "structure": "One Hg lies on a site of Mo, with 6 Te at 2.85 (×4) and 2.88 (×2) Å. Its moments are opposed (a broken-symmetry state), so this isn't a true gap between multiplets."}, {"higher_by_eV": {"HSE06": 0.05}, "net_spin_μB": 3, "structure": "One Hg lies 0.39 Å sideways from a site of Mo, with 6 Te at 2.86 (×2), 2.88 (×2) and 3.00 (×2) Å and 2 Mo at 3.29 and 3.31 Å. Its moments are opposed (a broken-symmetry state), so this isn't a true gap between multiplets."}]}, {"charge": -2, "method": "HSE06", "net_spin_μB": 2, "structure": "One Hg lies on a site of Mo, with 6 Te at 2.85 (×2) and 2.91 (×4) Å.", "largest_moments_μB": ["Mo -0.76", "Mo -0.76", "Mo 0.73", "Mo 0.73", "Mo 0.64", "Mo 0.64", "Te 0.28"], "Bader_charges_e": ["Hg +0.13"], "one_electron_levels_in_the_gap_eV": {"HSE06": ["0.12: up, filled, 69% on Mo, 29% on Te", "0.30 (×2): up, filled, 68% on Mo, 30% on Te", "0.36: up, filled, 78% on Te, 16% on Mo, 6% on Hg", "0.55: up, filled, 78% on Te, 16% on Mo, 6% on Hg", "1.32: up, empty, 57% on Mo, 42% on Te", "0.15: down, filled, 68% on Mo, 31% on Te", "0.47: down, filled, 63% on Mo, 34% on Te", "0.63: down, filled, 78% on Te, 16% on Mo, 6% on Hg", "1.02: down, empty, 79% on Te, 15% on Mo, 6% on Hg", "1.44: down, empty, 68% on Mo, 31% on Te"], "r²SCAN+rVV10 with spin–orbit coupling": ["0.05: filled", "0.14: filled", "0.26 (×2): filled", "0.33: filled", "0.38: filled", "0.41: filled", "0.45: filled", "0.73: empty", "0.94 (×2): empty"]}, "charge_correction_eV": 2.61, "nearest_atoms": ["Hg 0.00 0.00 0.00", "Te 0.01 2.26 1.74", "Te 0.01 2.26 -1.74", "Te 1.99 -1.10 1.80", "Te -1.99 -1.10 -1.81", "Te 2.00 -1.10 -1.81", "Te -1.99 -1.10 1.82", "Mo -1.97 -3.14 0.00", "Mo 1.98 -3.14 0.00", "Mo -3.74 -0.05 0.00", "Mo 3.75 -0.05 0.00", "Mo -1.81 3.33 0.00", "Mo 1.82 3.33 0.00"], "next_states_found": [{"higher_by_eV": {"HSE06": 0.01}, "net_spin_μB": 2, "structure": "One Hg lies 0.38 Å along the normal and 0.52 Å sideways from a site of Mo, with 5 Te at 2.81 (×2), 2.83, 2.87 and 2.89 Å and 2 Mo at 3.21 Å. From it, that site's other neighbours are 1 Te at 3.62 Å. Its moments are opposed (a broken-symmetry state), so this isn't a true gap between multiplets."}, {"higher_by_eV": {"HSE06": 0.07}, "net_spin_μB": 0, "structure": "One Hg lies 0.36 Å along the normal and 0.55 Å sideways from a site of Mo, with 5 Te at 2.83 (×2), 2.84 and 2.88 (×2) Å and 2 Mo at 3.16 Å. From it, that site's other neighbours are 1 Te at 3.64 Å. Its moments are opposed (a broken-symmetry state), so this isn't a true gap between multiplets."}]}], "lowest_neutral_shapes_of_the_search": [{"method": "r²SCAN+rVV10, roughly, in the small cell", "above_the_lowest_eV": 0.0, "net_spin_μB": 4, "structure": "One Hg lies 0.14 Å sideways from a site of Mo, with 6 Te at 2.90 (×3), 2.91 and 2.96 (×2) Å."}, {"method": "r²SCAN+rVV10, roughly, in the small cell", "above_the_lowest_eV": 0.03, "net_spin_μB": 2, "structure": "One Hg lies 0.34 Å sideways from a site of Mo, with 6 Te at 2.84 (×2), 2.89, 2.91, 3.00 and 3.05 Å and 2 Mo at 3.30 and 3.42 Å."}, {"method": "r²SCAN+rVV10, roughly, in the small cell", "above_the_lowest_eV": 0.32, "net_spin_μB": 0, "structure": "One Hg lies 0.43 Å along the normal and 0.78 Å sideways from a site of Mo, with 5 Te at 2.74, 2.77, 2.80, 2.83 and 2.95 Å and 2 Mo at 3.04 and 3.06 Å. From it, that site's other neighbours are 1 Te at 3.88 Å."}], "run_times": ["r²SCAN+rVV10 single point in our DFT code (36 atoms): 14 s on 4 vCPUs (AMD EPYC).", "r²SCAN+rVV10 rough relaxations of the search, up to eight in turn, in our DFT code, 29 runs (36 atoms): 43 to 1,407 s each on 4 vCPUs (AMD EPYC 9755).", "relaxations with a learned potential, and not DFT (36 atoms): 7 s on one shared H100.", "r²SCAN+rVV10 single point in our DFT code, 6 runs (108 atoms): 43 to 320 s each on 16 vCPUs (AMD EPYC, AMD EPYC 9755).", "r²SCAN+rVV10 relaxation in our DFT code, 18 runs (108 atoms): 280 to 1,695 s each on 16 vCPUs (AMD EPYC 9755).", "HSE06 single point in our DFT code (108 atoms): 14 s on one H100.", "HSE06 relaxation in our DFT code, 20 runs (108 atoms): 19 to 67 s each on one H100.", "HSE06 search for a lower electronic state in our DFT code, 6 runs (108 atoms): 54 to 65 s each on one H100.", "r²SCAN+rVV10 search for a lower electronic state in our DFT code, 8 runs (108 atoms): 738 to 4,269 s each on 16 vCPUs (AMD EPYC 9755).", "screened hybrid single point in our DFT code (108 atoms): 31 s on one H200.", "screened hybrid single point with a search for a lower electronic state in our DFT code, 4 runs (108 atoms): 147 to 203 s each on one H100.", "rev-vdW-DF2 single point in our DFT code (108 atoms): 26 s on 16 vCPUs (AMD EPYC).", "rev-vdW-DF2 relaxation with a search for a lower electronic state in our DFT code, 4 runs (108 atoms): 518 to 1,325 s each on 16 vCPUs (AMD EPYC 9755).", "r²SCAN+rVV10 spin–orbit single point in our DFT code (108 atoms): 15 s on one H200.", "r²SCAN+rVV10 spin–orbit single point with a search for a lower electronic state in our DFT code, 4 runs (108 atoms): 57 to 81 s each on one H100."]}